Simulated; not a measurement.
{"formula": "LiTaO2", "space_group": "P6_3/mmc", "property": "point defect", "of": {"defect": "Ta vacancy"}, "method": {"name": "r²SCAN supercell at one k-point, searched from several starting structures in PBEsol, corrected for its size, and set against HSE06's band edges", "program": "VASP 6.6.1, with our DFT code for the band edges and the permittivity, and pydefect 0.10.1 for the correction", "known_error": "This sort of defect wasn't checked systematically, but donors' levels deeper than 0.1 eV were 0.4 eV from measured ones on average, and anion vacancies' 0.6 eV; formation energies were 0.5 eV off for Schottky and Frenkel pairs, nearly all in halides, and a like calculation of neutral oxygen vacancies was 0.8 eV off."}, "notes": ["Charges from +3 to −3 were calculated, in a supercell of 96 atoms whose images lie 10.0 Å apart. There, at one mean-value k-point, away from Γ, VASP relaxed 21 defect structures with PBEsol, and then, with r²SCAN, the best at each charge that the defect held. A relaxation stops, often at its first step in the second functional, once it is predicted to gain under 4 meV more in the first or 8 meV in the second, and that gain is counted. One that runs out of steps may have up to 50 meV left. The size correction (after Kumagai and Oba) uses a static permittivity of 8.7 to 16.7 by axis.", "The remaining notes are on the crystal's structure and ground state.", "The gap in r²SCAN is typically 20 to 30% too narrow, by our tests.", "With spin–orbit coupling a gap in r²SCAN is usually too narrow, so it needn't be nearer the real one than the gap without."], "caution": "Some of these results are doubtful; see the notes after them.", "values": {"host_band_gap_eV": 2.69, "stable_charges": null, "transition_levels": [{"charges": "+1/0", "above_valence_band_eV": 0.3, "below_conduction_band_eV": 2.39}, {"charges": "0/-1", "above_valence_band_eV": 0.64, "below_conduction_band_eV": 2.06}, {"charges": "-1/-2", "above_valence_band_eV": 1.12, "below_conduction_band_eV": 1.58}, {"charges": "-2/-3", "above_valence_band_eV": 2.05, "below_conduction_band_eV": 0.64}], "formation_energy_with_fermi_level_at_valence_band_top_eV": {"+1": 2.22, "0": 2.53, "-1": 3.17, "-2": 4.28, "-3": 6.34}, "formation_energy_with_fermi_level_in_mid_gap_eV": 1.59, "growth_for_these_energies": {"favours_the_defect": "most", "chemical_potentials_from_elements_at_0_K_eV": {"Ta": -0.29}, "in_equilibrium_with": ["solid Li₃TaO₄ from the Materials Project", "solid LiTaO₃ from the Materials Project"]}, "opposite_growth": {"chemical_potentials_from_elements_at_0_K_eV": {"Ta": 0.0}, "in_equilibrium_with": ["elemental Ta"], "adds_to_formation_energy_eV": 0.29}, "unpaired_electrons": {"+1": 0, "0": 1, "-1": 2, "-2": null, "-3": null}, "capture_of_a_carrier": {"charge_before": -1, "captures": "electron", "zero_phonon_line_eV": 1.58, "relaxation_energy_eV": 0.39, "mean_phonon_energy_meV": 69, "huang_rhys_factor": 5.7, "classical_barrier_to_nonradiative_capture_eV": 0.89, "emission_peak_if_radiative_eV": 1.18, "emission_width_at_300_K_eV": 0.42}}, "structure": {"cell": {"a": 2.891, "c": 10.48}, "sites": [["Li", "2a", 0, 0, 0], ["Ta", "2c", "1/3", "2/3", 0.25], ["O", "4f", "1/3", "2/3", 0.6227]], "relaxed_in": "r²SCAN", "starting_structure": "a calculated one from the Alexandria database"}, "ground_state": {"method": "r²SCAN", "program": "our DFT code", "energy_above_hull_meV_per_atom": 0, "magnetic_order": "none"}, "notes_on_the_results": {"notes": ["Aligned by the mean electrostatic potential, HSE06's valence-band top lies 0.30 eV below r²SCAN's, and its conduction-band bottom 0.28 eV above r²SCAN's, whose gap is 2.12 eV with the supercell's settings. These values leave out spin–orbit coupling, which narrows the ground state's gap by 0.22 eV. Unless it is said below, a deep level stays put while those edges move, so its depth changes by that edge's shift.", "At a charge of +1, its 6 nearest O (at first 2.14 Å away) move about 0.1 Å outwards. At a charge of 0, with one unpaired electron and 73% of the atoms' spin on two Ta, its 6 nearest O (at first 2.14 Å away) move about 0.1 Å outwards. At a charge of −1, with two unpaired electrons and 85% of the atoms' spin on six Ta, its 6 nearest O (at first 2.14 Å away) move about 0.1 Å outwards. At a charge of −2, with one unpaired electron and 85% of the atoms' spin on six Ta, its 6 nearest O (at first 2.14 Å away) move about 0.1 Å outwards. At a charge of −3, its 6 nearest O (at first 2.14 Å away) move about 0.1 Å outwards.", "At a charge of −1 the defect can capture an electron from the conduction-band bottom, which frees 1.58 eV. The atoms then move, by 1.1 amu^½ Å in mass-weighted distance, and give 0.39 eV to phonons, so the emission peaks at 1.18 eV. Of that relaxation, 0.16 eV is the correction for the cell's size, mostly for the ions' polarisation beyond it. The motion and its forces are only those within the cell. By the forces that set off that motion, the phonons' mean energy is 69 meV, and so the Huang–Rhys factor is 5.7. That makes the band 0.39 eV wide at half its height in the cold, and 0.42 eV at 300 K. The two states' parabolas cross 0.89 eV up, which is the classical barrier to capture without light. Any error in HSE06's gap passes into these energies. Stiff modes rule the phonons' mean energy, so the Huang–Rhys factor is a lower bound. In our tests in GaN, this method's emission peaks were 0.15 to 0.9 eV too low.", "The spin isn't settled, since with three unpaired electrons the charge of −2 lies only about 0.11 eV higher than with one; and with two unpaired electrons the charge of −3 lies only about 0.01 eV higher than with none. Not every starting structure settled in the search for a distortion that traps a hole at a charge of −3, so a lower state at a charge of −2 may have been missed.", "These further numbers aren't settled. At a charge of −2 the search for a trapped hole found one that is bound by 1.83 eV, but its level reached the gap's other edge, where this method can't follow it. The distortion that traps the hole costs 0.25 eV, so that its light would peak at 0.61 eV.", "A separate search, for the crystal's doping limits, found this defect lower, with a formation energy at the valence-band top of 8.65 eV at a charge of −4 and 11.49 eV at −5. So which charges are stable isn't settled, nor is any level or energy that this undercuts. Two or more of the vacancy's holes can bond the anions around it in many ways, and the search began from few of those. In our tests on cations' vacancies a wider one lowered some states by over 1 eV, and changed the stable charges of 25 of 38, mostly by adding a positive one low in the gap. So at the charges that hold that many holes the energy may be too high, and a stable charge or a level may be missing or wrong.", "These numbers aren't settled, and are only for information. The charges that came out stable are +1, 0, −1, −2 and −3.", "O₂ is taken as no richer than at 1000 K and 1 bar, and all else is at 0 K. With the Fermi level less than 0.58 eV below the conduction-band bottom its energy is below zero, so it would form until it had pushed the Fermi level back.", "The size correction reaches 1.9 eV, so the energy at a charge of −3 is less sure. Each charge's spin was chosen at a k-point that splits degenerate levels, and in PBEsol unless another came close there, so a higher one may be the true one. In such a compound of Ta, HSE06's gap may be too wide as well as too narrow, and the levels' depths err with it. The edges' error also passes into the formation energies of charged states, and of those with a shallow or localised carrier."]}, "run_times": {"this_property": ["Our DFT code, r²SCAN single point (8 atoms, 192 k-points): 3 s on 4 vCPUs (Intel Xeon 6975P-C).", "Our DFT code, HSE06 single point with band energies (8 atoms, 192 k-points, bands at 3 k-points): 24 s on 16 vCPUs (AMD EPYC).", "Our DFT code, r²SCAN single point with band energies (8 atoms, 300 k-points, bands at 4 k-points): 6 s on 4 vCPUs (AMD EPYC).", "Our DFT code, r²SCAN DFPT Γ-point phonons, permittivity and Born charges with their ground state (8 atoms, 243 k-points, further k-points of its own for the field's response): 12 s on 16 vCPUs (AMD EPYC).", "pydefect, finite-size charge corrections, 55 runs: 2 to 5 s each on 4 vCPUs, summing to 2.6 min.", "Its runs, timed or not, include those on the perfect crystal, and any on an element, but not those behind its hull of competing phases."]}}